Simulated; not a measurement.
{"formula": "K3Sr2USe6", "space_group": "C2/m", "property": "refractive index and optical absorption", "method": {"name": "r²SCAN+rVV10 by independent particles, moved to HSE06's gap, without excitons, local fields, phonons or spin–orbit coupling", "program": "dft", "known_error": "We have no test on magnets, and in our tests on 54 other crystals with direct gaps over 1.2 eV, it missed the refractive index measured below the gap by 3% on average."}, "notes": ["In a magnet one shift for all transitions is crude, and those within an ion's own shell, which colour many such crystals, are missing. With uranium, spin–orbit coupling could lower the edge by anything from almost nothing to about 1.2 eV, and no value from this spectrum is corrected for that. If p, d or f levels of uranium form a band edge, spin–orbit coupling mixes them, which can brighten a weak or forbidden transition, though not one that parity forbids. r²SCAN+rVV10 misplaces the f levels of uranium, so the transitions from or to them are unreliable.", "Spin–orbit coupling, which is left out, splits a partly filled f shell, and may change the gap and this spectrum markedly.", "The onsets share the error of HSE06's gap. We have no test on such magnets, and in our tests on four magnetic dioxides of actinides HSE06 missed the measured gap by 0.3 eV on average.", "The remaining notes are on the crystal's structure and ground state.", "A partly filled 5f shell has several states in r²SCAN, and a calculation can end in one that is up to 0.1 eV per atom above the lowest, with another gap and another ranking of the magnetic orders.", "The ground state's moments on uranium are the spins alone, without the orbital moments that spin–orbit coupling brings. The real moments on uranium, and their order, may be quite different, or they may vanish.", "r²SCAN puts the filled 5f levels of uranium too high and the empty ones too low, so the real gap may be much wider than r²SCAN's.", "With spin–orbit coupling a gap in r²SCAN+rVV10 is usually too narrow, so it needn't be nearer the real one than the gap without.", "r²SCAN+rVV10 can choose the wrong magnetic order, or give one to a crystal that really has none."], "caution": "The crystal's structure or ground state is in some doubt; see the notes after the results.", "values": {"refractive_index_at_long_wavelengths": 2.19, "electronic_permittivity": 4.79, "refractive_index_at_589_nm": 2.36, "refractive_index_at_589_nm_by_polarisation": {"perpendicular to the ab plane": 2.29, "along b": 2.4, "along a": 2.4}, "birefringence_at_long_wavelengths": 0.075, "birefringence_at_589_nm": 0.114, "abbe_number": null, "onset_of_direct_absorption_at_1_per_μm_eV": 2.61, "onset_above_band_gap_eV": 0.3, "onset_of_direct_absorption_at_10_per_μm_eV": 2.86, "direct_absorption_at_589_nm_per_μm": 0, "efficiency_of_an_ideal_solar_cell_0.5_μm_thick_by_direct_absorption_percent": 9.6}, "structure": {"cell": {"a": 7.57, "b": 13.094, "c": 7.92, "beta": 108.69}, "sites": [["K", "2a", 0, 0, 0], ["K", "4g", 0, 0.327, 0], ["Sr", "4h", 0, 0.1661, 0.5], ["U", "2d", 0, 0.5, 0.5], ["Se", "4i", 0.2708, 0, 0.713], ["Se", "8j", 0.2223, 0.3486, 0.7127]], "relaxed_in": "r²SCAN+rVV10", "starting_structure": "a calculated one from the Alexandria database"}, "ground_state": {"method": "r²SCAN+rVV10", "program": "dft", "energy_above_hull_meV_per_atom": 0, "magnetic_order": "antiferromagnetic"}, "notes_on_the_results": {"notes": ["Every transition is moved up by 0.92 eV, which makes the least direct gap 2.35 eV, as in HSE06. The band gap in HSE06 is 2.31 eV, and without phonons nothing is absorbed between the two.", "The transition across r²SCAN+rVV10's least direct gap is forbidden or nearly so: its Kane energy 2|p|²/m is under 0.01 eV. The first transition at that point whose mean Kane energy is 1 eV or more lies 2.66 eV higher.", "The polarisations' onsets lie close together: their spread, from where one reaches 1 per μm to where all do, is 0.07 eV.", "Up to 9 eV, the mean ε₂, smoothed by 0.1 eV, has peaks of 2.9 at 3.9 eV, 5.2 at 5.6 eV and 5.8 at 8.5 eV.", "The mean index rises by 0.2520 from 656 to 486 nm, for an Abbe number of 5.4, which doesn't count, since the crystal absorbs at or near those wavelengths.", "Sunlight (AM1.5G) offers 8.8 mA/cm² above the band gap of 2.31 eV, of which a film 500 nm thick on a mirror, with no reflection at its front, absorbs 5.2. With only the radiative loss of a perfect absorber with that gap, a film's efficiency would be 9.6%.", "The remaining notes are on the crystal's structure and ground state.", "The spins lie 7.6 Å or more apart and hardly couple, so they would be paramagnetic at all but the lowest temperatures.", "The ground state's band edges weren't searched for again with spin–orbit coupling, so its gap with that may be too wide."]}, "run_times": {"this_property": ["HSE06 single point with band energies, 2 runs (24 atoms, 12 k-points, bands at 7 k-points, spin-polarised): 20 to 29 min each on 32 vCPUs (Intel Xeon).", "PBEsol+U single point, 2 runs (24 atoms, 4 k-points, spin-polarised): 32 s to 13 min each on 4 vCPUs (Intel Xeon).", "PBEsol+U search for the lowest filling of the orbitals (24 atoms, 4 k-points, spin-polarised, light settings): 6.8 min on 4 vCPUs (Intel Xeon).", "r²SCAN+rVV10 single point with independent-particle optics, 2 runs (24 atoms, 64 k-points, spin-polarised): 96 s (1 k-point for the optics, 83 empty bands) and 2.5 h (173 empty bands, k·p interpolation between the k-points) on 16 vCPUs.", "Together these used 67 vCPU-hours."]}}